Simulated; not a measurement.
{"formula": "MgMoO4", "space_group": "Cmcm", "property": "band gap under pressure", "method": {"name": "r²SCAN, from cells of slightly less and more volume with the shape and atoms relaxed, at 0 K", "program": "dft", "known_error": "In our tests of r²SCAN on nine mostly stiff crystals without moments, the gap's dE/d ln V was on average 1.0 eV from the measured one and its dE/dP 7 meV per GPa, though a soft crystal's error per GPa can be many times that."}, "notes": ["The remaining notes are on the crystal's structure and ground state.", "In a wide-gap oxide of Ti, V, Nb, Ta, Mo or W, the gap in r²SCAN is typically 0 to 15% below the measured edge of absorption, by our tests."], "caution": "Some of these results are doubtful; see the notes after them.", "values": {"gap_slope_with_pressure_meV_per_GPa": null, "gap_slope_with_log_volume_eV": null, "least_direct_gap_slope_with_log_volume_eV": 0.37, "hydrostatic_bulk_modulus_GPa": 61.0}, "structure": {"cell": {"a": 5.738, "b": 8.616, "c": 6.351}, "sites": [["Mg", "4a", 0, 0, 0], ["Mo", "4c", 0, 0.3562, 0.25], ["O", "8f", 0, 0.2376, 0.0296], ["O", "8g", 0.2421, 0.9763, 0.25]], "relaxed_in": "r²SCAN", "starting_structure": "a calculated one from the Open Quantum Materials Database"}, "ground_state": {"method": "r²SCAN", "program": "dft", "energy_above_hull_meV_per_atom": 8, "band_gap_eV": 4.33, "magnetic_order": "none"}, "notes_on_the_results": {"notes": ["With 2% less and more volume (steps of 0.02 in ln V), and the shape and atoms relaxed, the pressure changes by +1.26 and −1.18 GPa, which is a bulk modulus of 61.0 GPa. Each 1% of volume changes a by 0.12%, b by 0.38% and c by 0.50%.", "The r²SCAN gap changes by −36 meV when squeezed and by +28 meV when stretched. Those make no single slope, as the bottom of the conduction bands moves to another k-point when stretched. The squeezed side alone gives a dE/d ln V of 1.79 eV and the stretched side 1.39, and neither counts as a result.", "The least direct gap changes by −7 meV when squeezed and by +8 meV when stretched, so its dE/d ln V is 0.37 eV and its dE/dP is −6.1 meV per GPa.", "A slope of under 1 eV in the volume is within the method's error, so even its sign is unsure.", "The remaining notes are on the crystal's structure and ground state.", "The crystal lies 8 meV per atom above another structure of this formula, a measured one (COD 2300504) in space group C2/m."]}, "run_times": {"this_property": ["r²SCAN relaxation in a fixed cell, 8 runs (12 atoms, 240 k-points): from 8 s (2 steps) to 17 s (5 steps) on 16 vCPUs (AMD EPYC), summing to 93 s.", "r²SCAN single point with band energies, 3 runs (12 atoms, 60 k-points): from 10 s to 11 s (both of those: bands at 32 k-points) on 4 vCPUs (AMD EPYC), summing to 31 s.", "Together these used 27 vCPU-minutes."]}}